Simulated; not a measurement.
{"formula": "Co3Ga7", "space_group": "Im-3m", "property": "magnetic ground state among collinear orders", "method": {"name": "r²SCAN", "program": "dft", "known_error": "On metals of V to Ni other than oxides and halides in our tests, it told rightly whether a magnet has a net moment or is an antiferromagnet in 82 of 96, made strong magnets' net moments 14% too large on average, and gave moments to 13 of 22 that have no magnetic order. Its competing phases and elements may have used any of our builds. Put on one zero, their energies agreed within 0.13 meV per atom in nine of ten, but about one magnetic run in fifty ended in another state."}, "notes": ["The moments are spins alone, and a site's is that within a sphere whose radius is about 0.4 of its atom's shortest bond.", "r²SCAN puts the magnetic metals Cr, Fe and Co too low in energy beside many of their compounds, so one that has been made can seem unstable, most of all where that element is among its competing phases.", "Plain r²SCAN's moments in the antiferromagnetic metals that we tested were about right where the measured ones are large, but 1 to 2 μB too high where those are about 2 μB or less. Plain r²SCAN also gives moments, small or large, to many metals that have no magnetic order."], "caution": "Some of these results are doubtful; see the notes after them.", "structure": {"cell": {"a": 8.374}, "sites": [["Co", "12e", 0.3558, 0, 0], ["Ga", "12d", 0.25, 0, 0.5], ["Ga", "16f", 0.1582, 0.1582, 0.1582]], "relaxed_in": "r²SCAN", "starting_structure": "a calculated one from the Alexandria database"}, "values": {"magnetic_order": "antiferromagnetic", "kind_of_order_is_decided_in_this_method": true, "net_moment_μB_per_formula_unit": 0.0, "site_moments_μB": {"Co": [1.12, -1.12, 0.54, -0.54]}, "list_of_orders": [{"order": "the ground state's order (spins opposed in none of the Co–Co pairs at 2.46 Å, 2/3 at 4.16 Å, 1/3 at 4.52 Å and 7/9 at 6.15 Å)", "energy_meV_per_magnetic_atom": -3.0}, {"order": "spins opposed in all of the Co–Co pairs at 2.46 Å, half at 4.16 Å, half at 4.52 Å and 2/3 at 6.15 Å (0.4 μB on Co)", "energy_meV_per_magnetic_atom": -2.0}, {"order": "spins opposed in all of the Co–Co pairs at 2.46 Å, half at 4.16 Å, half at 4.52 Å and 3/4 at 6.15 Å (0.4 μB on only 2/3 of the Co)", "energy_meV_per_magnetic_atom": -1.7}, {"order": "spins opposed in 1/3 of the Co–Co pairs at 2.46 Å, 2/3 at 4.16 Å, 2/3 at 4.52 Å and 5/9 at 6.15 Å (0.4 μB on Co)", "energy_meV_per_magnetic_atom": -1.4}, {"order": "no moments", "energy_meV_per_magnetic_atom": 0}]}, "ground_state": {"method": "r²SCAN", "program": "dft", "energy_above_hull_meV_per_atom": 105}, "notes_on_the_results": {"notes": ["By their coarse meshes of k-points, the list's energies can be several meV off.", "Spins are parallel out to 2.42 Å, and opposed in 2/3 of the Co–Co pairs at 4.21 Å and in 1/3 at 4.52 Å. The spins form (100) layers 1.2 to 1.8 Å apart, three up and three down.", "This is the lowest state found from 11 collinear starts. The list's distances and energies, per Co, are from rougher runs with fewer k-points, on the structure relaxed from parallel spins. With the two compared states relaxed and with the full k-points, this state lies 17.1 meV per Co below the state without moments. The list leaves out further states, from 0.0 up.", "In its magnetic order, a distortion strains the crystal by up to 0.3% and shifts atoms by up to 0.04 Å, which is averaged out in the structure that is given."]}}